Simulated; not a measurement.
{"film": "CoSi", "face": "CoSi(100)", "precursor": "Co(acac)3", "co_reactants": ["SiH4", "H2"], "abbreviations": {"Hacac": "acetylacetone (enol), C5H8O2", "acac": "acetylacetonate, C5H7O2"}, "about": "A calculated cycle of thermal atomic layer deposition (ALD), in growth on one face of the film itself, so it says nothing of nucleation on another material. Its values are calculated, and use a measurement only where they say so. The precursor and the process may never have been tried, and volatility wasn't calculated. * marks an adsorbed species, (g) a gas and (s) a solid. Formulas show which atoms are joined, and no multiple bonds.", "caveat": "In rev-vdW-DF2's tests of this slab with Cl, CO and an adatom, a finer k-mesh than the energies' moved an energy of adsorption by up to 0.008 eV (0.5%), a wider cell (where the site was the same) by 0.005 eV (0.3%), and more held layers by 0.01 eV (0.7%), where the percentages are of those energies' mean size. The clean slab has no moment in rev-vdW-DF2, but r²SCAN+rVV10 has a magnetic state that is 20 meV an atom lower, which isn't used.", "series": ["Thermal ALD on CoSi(100) with SiH4 and then H2, in which the metal's precursor changes", "Thermal ALD on CoSi(100) from Co(acac)3, in which the co-reactant changes", "Thermal ALD from Co(acac)3 and SiH4 and then H2, in which the film or its face changes"], "conditions": "Co(acac)3 at 10 Pa for 2 s, then SiH4 at 100 Pa for 10 s, then H2 at 100 Pa for 10 s, each followed by 5 s in vacuum.", "method": {"slab": "The slab was cut from the crystal at rev-vdW-DF2's lattice (a = 4.419 Å), and is 7.5 Å thick, with its lowest 50% of atoms held and Co and Si outermost. In rev-vdW-DF2 it had the lowest surface energy, by only 1 to 3%, of 29 endings of 6 low-index faces that aren't polar, each in its smallest cell, at chemical potentials midway between those of the film's equilibria with its two neighbouring solids.", "dft": "Plane-wave PAW DFT in our DFT code. Each adsorbed fragment and each step was calculated alone on a slab about 11 to 14 Å wide. Learned potentials proposed poses and paths, and rev-vdW-DF2 gave the structures and the adsorbates' harmonic vibrations. r²SCAN+rVV10, optB88-vdW and RPBE are single points on those. optB88-vdW is close kin to rev-vdW-DF2, so their agreement shows little. RPBE has no dispersion, and can leave a molecule unbound on those structures, which acts as a false barrier to its landing, so its kinetics means little for bulky precursors. r²SCAN+rVV10 would make this slab a magnet, so for states with a moment it ran without spin, and rev-vdW-DF2's change with spin was added. ", "network": "The steps were listed by rule: the loss of each ligand, the scissions of small fragments, chosen transfers of H and of ligands, and the ways to volatile products. A step outside that list may be faster. A metal complex or silane that any of our cycles doses is taken only in the pose in which it lands, even where a step makes it on the face. Some have a form that is lower by 0.2 to about 2 eV, so such a step can be far too slow. A larger ligand breaks down only by the one or two routes that a rough search with the learned potential PET-MAD found easiest, and takes H in one order. That choice matters: for one Ru precursor, adding other cycles' carbon fragments cut the growth 7 to 600 times, and the precursor's own deposition thousands of times.", "rates": "Harmonic transition-state theory, on the adsorbates' own modes less a saddle's lowest, with those under 50 cm⁻¹ raised to that, and ideal gases with their full entropy. There's no tunnelling, and equivalent paths count once. Diffusion and a molecule's landing in its adsorbed state are assumed to have no barrier. An atom joins or leaves a solid, with no barrier, as a bare adatom. On a flat face a lone one usually lies well above the solid, so the last ligand may leave more easily at a real step or island. A metal atom can also do so with one of the face's O, as at a kink, and in a further run with one halogen. Either can give etching, which may or may not be real. Where DFT's layers of a compound film's own elements, or of Al or Zn, gather into islands, atoms also pass straight between those and the solids, which can speed etching as well as growth, though a step's values are a lone adatom's. Other atoms first have to leave theirs.", "simulation": "Our own mean-field rate equations, with 15 sites a nm² and nothing fitted to measurements, ran from the clean face for up to 100 cycles. Residues can go on building up for thousands, so even a growth that isn't marked as still changing may later fall, or stop. By-products never return, one with a metal, Si or B but no C or H leaves no faster than its vapour pressure in that functional allows (where it isn't also a reactant, and the calculated solids and 100 Pa of O2 can make it up; RPBE's is often many powers of ten above the others', and can give false etching), and the face keeps its structure. In a cycle, residues stay on top and block the face, and a solid that their chemical potentials favour is only noted. The precursor was also run by itself, on the steps that all its cycles on this face share, and once more with its metal's carbides, nitrides, oxides and phosphides free to grow and one atomic layer of the film within reach. Any carbon of its own can also become graphite, with no barrier, in a third such run, and in no other. In those three its own O, and its N except on a nitride, are crowded as its other fragments are. No other solid has a surface of its own, so the model can miss the growth of an oxide that ends a real window. The cycles ended sooner only where they repeated exactly, or were very slow to integrate. Any others are marked as still changing if their deposit varied by over 5% plus 0.005 atoms a nm² in the last 30, unless they swing. A swing's mean can depend on the time steps. The metal and each calculated compound of the film's two elements can grow, with no barrier to nucleation or to mixing, though a bare metal atom reaches a compound only through its pure solid, and one atomic layer of the earlier film can react in each cycle, or in the whole of a reactant's run by itself. Many windows rest on that depth. Si or B that nothing takes up stays adsorbed, so its dose limits itself by assumption. Bare foreign adatoms that are under 1e-20 a site name no solid, unless the face also holds islands of them, or bare carbon chains.", "crowding": "A fragment's binding weakens as in DFT's layers of it, or of one with the same two or more atoms other than H, and steeply beyond the densest, which a small cell can make too sharp for a large ligand. Any other, and NH3, is raised by the layer's spreading pressure times its van der Waals footprint, and if it's volatile by at most its binding. Any attraction in DFT's layers is left out, unless single atoms gather into islands. A gas with a calculated vapour pressure counts as volatile above 1e-4 Pa, a sharp switch that can itself start or stop the growth. Only this cycle's own layers lend their curves, so another cycle on this face may crowd the same fragment differently. A molecule that may lie on top of the layer takes almost no room, so one that evaporates slowly can pile up past a layer. A metal complex's saddle is raised as its reactants are, and any other by the mean of its two sides. There are no hydrogen bonds between unlike species, so NH3 and H2O are hindered too much. In 5678 of our rev-vdW-DF2 calculations of a fragment or a saddle in a layer of another, made after this rule was chosen, the mean rise was 0.52 eV, and 0.80 eV by this rule, whose mean error was 0.50 eV (77% of the rises' mean size). 40% of those layers were of O, CO, Cl or F, and 75% on pure metals. A full layer can jam, since a step's products need their whole size in it, which can give a false lack of growth. Growth can be very sensitive to those sizes: making one residue 7% smaller cut one cycle's a hundredfold, and giving fragments that differ only in H their own sizes, in place of one, moved some onsets by over 200 K, in several functionals alike. The model also assumes that H crowds only H, that bare metal atoms crowd only each other, that a co-reactant's own O, N, halogen, Si, B, Al or Zn species crowd only each other (but for O beside a halide or oxide precursor), and that all the rest crowd each other. In DFT's layers those groups do crowd each other. The assumption stands in for a real layer's defects and for reactions on top of it, so the groups' amounts can add up to more than a real face holds. One further run has a single group. Where a layer was calculated in two cells, and its lone fragment binds more strongly in the wider one than in the narrower, that gain is left out, as is any smaller repulsion."}, "checks_against_measurements": ["This model missed our pass mark against published processes (70% of each outcome right, and temperatures within 50 K, better than guessing their median and 75% in order). So did an earlier version, whose cases guided its changes. It ran at its own doses, on flat faces, and is fitted to no case, but wasn't built blind to any. Growth counted, self-limited or not, at any temperature that the paper tried, unless one foreign solid stayed favoured. The figures are rev-vdW-DF2's. Its new cases are too few for a pass. Of 6 processes that grew the metal, it grew it in 3, but all of those are just old cases with one more dose. In 6 that grew an oxide or a nitride, it grew no metal, but nothing else either. For 7 precursors, its temperatures of decomposition were a mean 219 K from the published ones (42% of the absolute temperature; +162 K with its sign), or 120 K (23%; +40 K) if their carbon can become graphite, against 85 K for guessing their median. Many of the published ones are only upper bounds, and one is disputed. On the old cases, which are no test of the changes, it grew the metal in 19 of the 24 that did (RPBE in 4, and rev-vdW-DF2 in 2 if every adsorbate crowds every other), and wrongly in 3 of the 11 that didn't. It was off by 78 K (16%; +58 K) in 18 lowest reported temperatures of growth, against 47 K for guessing, and by 267 K (50%; +255 K) in 8 of decomposition, or 126 K (24%; +37 K) with graphite, against 86 K. Temperatures outside 50 to 650 °C count as those ends, and without graphite 9 of the 15 precursors didn't decompose below 650 °C. Most of the processes that grew the metal burn the ligands of Ru, Rh or Ir, and none confirms the model's growth from a chloride, or of a silicide or an aluminide.", "Against the tabulated enthalpies of 26 whole reactions of 12 precursors (halides, carbonyls and RuO₄), for each molecule of precursor, the mean absolute error was 1.57 eV (47% of the mean size) in rev-vdW-DF2, 1.59 (47%) in r²SCAN+rVV10, 1.94 (57%) in optB88-vdW and 1.76 (52%) in RPBE. Every one was too far uphill in every method, so the methods' spread doesn't show this error. VASP repeated three of them in all but RPBE, and was a further 0.05 to 0.36 eV uphill (2% to 13% of the error). In rev-vdW-DF2, 93 differences between them of over 0.3 eV (5.1 on average) were 15% off, and 95% had the right sign. So rev-vdW-DF2 missed our pass mark (0.5 eV and 15%). For 3 that burn two precursors' ligands, the mean absolute error was 5.53 eV (8.9% of the mean size) in rev-vdW-DF2, 4.46 (7.1%) in r²SCAN+rVV10, 5.67 (9.1%) in optB88-vdW and 4.88 (7.8%) in RPBE. So rev-vdW-DF2 missed our pass mark (the same).", "Against 15 barriers of small molecules on Ru, Rh, Ir and NiAl, derived from measurements (three are those of functionals that match molecular beams, one of them RPBE), the mean absolute error was 0.41 eV (46% of the mean size) in rev-vdW-DF2, 0.50 (55%) in r²SCAN+rVV10, 0.35 (39%) in optB88-vdW and 0.16 (18%) in RPBE. On average rev-vdW-DF2 put the 7 from the gas 0.56 eV (77%) too low, the 5 splittings on the surface 0.29 eV (31%) too low and the 3 recombinations 0.28 eV (22%) too high. In rev-vdW-DF2, 29 differences between them of over 0.2 eV (0.87 on average) were 58% off, and 86% had the right sign. So rev-vdW-DF2 missed our pass mark (0.2 eV and 25%, with differences under 50% off and 85% right in sign). RPBE met it. Trends between faces are barely tested. No measured case had a halogen, a precursor or a large ligand, or was on Mo or a silicide.", "Against 9 binding energies of H, O and small molecules on Ru, Rh and Ir, derived from measurements, the mean absolute error was 0.33 eV (29% of the mean size) in rev-vdW-DF2, 0.49 (43%) in r²SCAN+rVV10, 0.33 (29%) in optB88-vdW and 0.29 (25%) in RPBE. In rev-vdW-DF2, all of them were too strong. RPBE's error is mostly that of NH₃ and two alkanes, which it binds too weakly or not at all. In rev-vdW-DF2, 7 differences between them of over 0.2 eV (0.61 on average) were 25% off, and 100% had the right sign. So rev-vdW-DF2 missed our pass mark (0.2 eV and 25%, with differences under 50% off and 85% right in sign). Trends between faces are barely tested. No measured case had a halogen, a precursor or a large ligand, or was on Mo or a compound."], "this_network": {"fragments": 66, "steps": {"with a saddle": 95, "with no saddle on their lowest proposed path": 1}, "layers": 15}, "how_steps_are_given": "Each functional's list is the reaction energy and the barrier (electronic, in eV), and log10 of the rate constant per second at 200, 300 and 400 °C. All are for the bare face, and count from reactants that lie apart, so crowding changes them. A rate is the constant times each reactant's coverage, and a landing's is for one site at its dose's pressure. The bonds and the prefactor are rev-vdW-DF2's, and the prefactor goes with the electronic barrier at 300 °C. The lists of fastest steps rank only scissions, chosen transfers and desorption, and not additions or most other reverse steps, which may be faster.", "cycle": {"simulation": "rev-vdW-DF2's at 350 °C", "outcome": "self-limited growth, off the film's composition", "its last cycle's balance for each Co atom, to two figures, without traces but with side reactions, which an endless supply of gas can make huge": "Co(acac)3(g) + 2 SiH4(g) → CoSi2(s) + 5.9 C2H4(g) + 1.9 CO2(g) + 1.2 CO(g) + 1.5 H2(g) + 0.082 CH4(g) + H2O(g)", "route": "One closed route along that cycle's net flows, for one unit of CoSi2. Others run beside it, so its net reaction needn't be the balance. On balance this route takes up no H2.", "net": {"reaction": "Co(acac)3(g) + 2 SiH4(g) → CoSi2(s) + 6 C2H4(g) + 3 CO2(g) + 5/2 H2(g)", "electronic energy, and free energy at 200, 300 and 400 °C with each gas at 1 bar, in eV": {"rev-vdW-DF2": [2.32, -4.11, -5.35, -6.59], "r²SCAN+rVV10": [3.36, -3.06, -4.31, -5.55], "optB88-vdW": [2.73, -3.7, -4.94, -6.18], "RPBE": [0.21, -6.21, -7.46, -8.7]}, "agreement": "The functionals agree on the sign at 300 °C, where they differ by up to 3.15 eV, or 57% of its mean size.", "by_other_methods": {"about": "Enthalpy at 298 K, partly from measurement. The gases and the solid's free atoms are in each method, in Gaussians, with rev-vdW-DF2's vibrations. The atoms condense by their elements' measured enthalpies of sublimation (CRC Handbook, 2000), and a compound forms from its elements in rev-vdW-DF2. It has no spin–orbit coupling, whose lowering of a heavy atom would put deposition further downhill. No rate or simulation uses it. Against the tabulated enthalpies of 12 reductions of gaseous halides and oxides by H₂, the mean absolute error was 0.46 eV (20% of the mean size) in ωB97M-V, 0.55 (23%) in ωB97M(2) and 0.35 (15%) in CCSD(T). So ωB97M-V missed our pass mark (0.5 eV and 15%). On the 26 reactions by which the slabs' methods were checked, the mean absolute error was 0.72 eV (21% of the mean size) in ωB97M-V, 0.85 (25%) in ωB97M(2) and 0.32 (9.4%) in CCSD(T). On the 3 that burn ligands, the mean absolute error was 1.68 eV (2.7% of the mean size) in ωB97M-V, 1.68 (2.7%) in ωB97M(2) and 0.32 (2.1%) in CCSD(T) (on the 1 that gave a value). No scored case had Rh or Ir. The double hybrid ωB97M(2) can break down on Ni and Co complexes: it gives 4.0 eV for Ni(CO)4 → Ni + 4 CO, over twice CCSD(T)'s 1.9. No scored case had Co.", "enthalpy_at_25_°C_eV": {"ωB97M-V": 1.32, "ωB97M(2)": 2.05}}}, "doses": [{"dose": "Co(acac)3", "sum": "Co(acac)3(g) + 2 Si* → CoSi2(s) + 3 CO2(g) + 21/2 H2(g) + 6 C2*", "steps": [{"step": "Co(acac)3(g) → Co(acac)3*", "rev-vdW-DF2": [-2.16, 0.0, 3.6, 3.6, 3.6], "r²SCAN+rVV10": [-2.54, 0.0, 3.6, 3.6, 3.6], "optB88-vdW": [-2.31, 0.0, 3.6, 3.6, 3.6], "RPBE": [0.79, 0.79, -13.1, -11.6, -10.5]}, {"step": "Co(acac)3* → Co(acac)2* + acac*", "note": "Its lowest proposed path only rose, with no saddle, so the barrier is a lower bound for that path.", "rev-vdW-DF2": [-1.73, 0.87, 4.6, 6.2, 7.3], "r²SCAN+rVV10": [-1.53, 1.0, 3.2, 4.8], "optB88-vdW": [-1.61, 0.84, 5.0, 6.5, 7.6], "RPBE": [-1.17, 0.48, 8.8, 9.6, 10.3], "log10_prefactor": 13.9}, {"step": "Co(acac)2* → Co(acac)* + acac*", "note": "Its top is the highest of several saddles.", "rev-vdW-DF2": [-0.65, 6.2, 7.6, 8.6], "r²SCAN+rVV10": [-0.54, 4.1, 5.8, 7.1], "optB88-vdW": [-0.44, 0.79, 6.0, 7.4, 8.4], "RPBE": [-0.45, 0.57, 8.4, 9.4, 10.1], "bonds_at_the_saddle": "Co–O 1.94 Å", "log10_prefactor": 14.4}, {"step": "Co(acac)* → Co(CH3C(O)CHC(CH2)O)* + H*", "rev-vdW-DF2": [0.19, 0.84, 4.6, 6.0, 7.0], "r²SCAN+rVV10": [0.05, 5.4, 6.7, 7.5], "optB88-vdW": [0.21, 0.94, 3.5, 5.1, 6.2], "RPBE": [0.17, 0.91, 3.9, 5.4, 6.5], "bonds_at_the_saddle": "C–H 1.56 Å", "log10_prefactor": 13.4}, {"step": "Co(CH3C(O)CHC(CH2)O)* → Co* + CH3C(O)CHC(CH2)O*", "note": "Its top is the highest of several saddles.", "rev-vdW-DF2": [0.41, 1.26, 0.2, 2.5, 4.1], "r²SCAN+rVV10": [0.66, -1.8, 0.9, 2.8], "optB88-vdW": [0.38, 1.21, 0.7, 2.9, 4.5], "RPBE": [0.42, 1.16, 1.2, 3.4, 4.9], "bonds_at_the_saddle": "Co–O 2.04 Å", "log10_prefactor": 13.6}, {"step": "acac* → CH3C(O)CHC(CH2)O* + H*", "times": "2", "rev-vdW-DF2": [0.12, 0.68, 6.4, 7.5, 8.3], "r²SCAN+rVV10": [0.13, 0.69, 6.2, 7.4, 8.2], "optB88-vdW": [0.09, 0.71, 6.0, 7.2, 8.0], "RPBE": [0.13, 0.69, 6.3, 7.4, 8.2], "bonds_at_the_saddle": "C–H 1.59 Å", "log10_prefactor": 13.5}, {"step": "CH3C(O)CHC(CH2)O* → CH3CCHC(CH2)O* + O*", "times": "3", "rev-vdW-DF2": [0.04, 1.34, -0.7, 1.7, 3.4], "r²SCAN+rVV10": [0.09, 1.43, -1.6, 0.9, 2.7], "optB88-vdW": [0.05, 1.38, -1.1, 1.3, 3.1], "RPBE": [0.27, 1.45, -1.9, 0.7, 2.5], "bonds_at_the_saddle": "C–O 1.98 Å", "log10_prefactor": 13.5}, {"step": "CH3CCHC(CH2)O* → CH3CCHCCH2* + O*", "times": "3", "rev-vdW-DF2": [-0.41, 0.87, 3.6, 5.2, 6.3], "r²SCAN+rVV10": [-0.64, 0.83, 4.1, 5.6, 6.6], "optB88-vdW": [-0.36, 0.91, 3.2, 4.9, 6.0], "RPBE": [-0.29, 1.15, 0.6, 2.7, 4.2], "bonds_at_the_saddle": "C–O 1.98 Å", "log10_prefactor": 12.9}, {"step": "CH3CCHCCH2* → CH3CCHCCH* + H*", "times": "3", "rev-vdW-DF2": [-0.08, 0.29, 10.8, 11.2, 11.5], "r²SCAN+rVV10": [-0.09, 0.31, 10.7, 11.1, 11.4], "optB88-vdW": [-0.06, 0.34, 10.4, 10.9, 11.2], "RPBE": [-0.07, 0.31, 10.7, 11.1, 11.4], "bonds_at_the_saddle": "C–H 1.61 Å", "log10_prefactor": 13.8}, {"step": "CH3CCHCCH* → CH2CCHCCH* + H*", "times": "3", "rev-vdW-DF2": [0.55, 0.9, 4.4, 5.9, 6.9], "r²SCAN+rVV10": [0.58, 0.93, 4.1, 5.6, 6.7], "optB88-vdW": [0.54, 0.93, 4.1, 5.7, 6.8], "RPBE": [0.65, 1.03, 3.1, 4.8, 6.0], "bonds_at_the_saddle": "C–H 1.84 Å", "log10_prefactor": 13.8}, {"step": "CH2CCHCCH* → CH2CCHC* + CH*", "times": "3", "rev-vdW-DF2": [0.71, 1.63, -3.7, -0.7, 1.4], "r²SCAN+rVV10": [0.66, 1.76, -5.0, -1.9, 0.4], "optB88-vdW": [0.7, 1.63, -3.7, -0.7, 1.4], "RPBE": [0.8, 1.75, -5.0, -1.8, 0.4], "bonds_at_the_saddle": "C–C 2.13 Å", "log10_prefactor": 13.6}, {"step": "CH2CCHC* → CH2CCC* + H*", "times": "3", "rev-vdW-DF2": [0.64, 1.16, 2.1, 4.0, 5.4], "r²SCAN+rVV10": [0.57, 1.14, 2.4, 4.3, 5.6], "optB88-vdW": [0.7, 1.24, 1.3, 3.4, 4.9], "RPBE": [0.78, 1.36, 0.0, 2.3, 4.0], "bonds_at_the_saddle": "C–H 1.81 Å", "log10_prefactor": 14.3}, {"step": "CH2CCC* → CH2C* + C2*", "times": "3", "rev-vdW-DF2": [0.65, 1.21, 0.8, 3.0, 4.5], "r²SCAN+rVV10": [0.55, 1.18, 1.1, 3.2, 4.7], "optB88-vdW": [0.63, 1.23, 0.6, 2.8, 4.4], "RPBE": [0.63, 1.29, 0.0, 2.3, 3.9], "bonds_at_the_saddle": "C–C 2.05 Å", "log10_prefactor": 13.6}, {"step": "CH2C* → CHC* + H*", "times": "3", "rev-vdW-DF2": [0.65, 0.84, 5.5, 6.8, 7.7], "r²SCAN+rVV10": [0.64, 0.85, 5.3, 6.6, 7.6], "optB88-vdW": [0.62, 0.92, 4.5, 6.0, 7.1], "RPBE": [0.52, 1.0, 3.7, 5.4, 6.5], "bonds_at_the_saddle": "C–H 1.78 Å", "log10_prefactor": 14.1}, {"step": "CHC* → C2* + H*", "times": "3", "rev-vdW-DF2": [0.45, 0.83, 5.3, 6.6, 7.5], "r²SCAN+rVV10": [0.34, 0.72, 6.4, 7.6, 8.4], "optB88-vdW": [0.58, 1.0, 3.5, 5.1, 6.3], "RPBE": [0.64, 1.08, 2.6, 4.4, 5.7], "bonds_at_the_saddle": "C–H 1.66 Å", "log10_prefactor": 13.9}, {"step": "CH* + O* → HCO*", "times": "3", "rev-vdW-DF2": [0.41, 1.23, 0.2, 2.5, 4.1], "r²SCAN+rVV10": [0.56, 1.32, -0.8, 1.6, 3.3], "optB88-vdW": [0.47, 1.32, -0.8, 1.6, 3.3], "RPBE": [0.11, 1.05, 2.1, 4.0, 5.4], "bonds_at_the_saddle": "C–O 1.89 Å", "log10_prefactor": 13.3}, {"step": "HCO* → CO* + H*", "times": "3", "rev-vdW-DF2": [-0.78, 0.49, 8.7, 9.6, 10.2], "r²SCAN+rVV10": [-0.82, 0.61, 7.5, 8.6, 9.4], "optB88-vdW": [0.47, 9.0, 9.8, 10.4], "RPBE": [-0.9, 0.36, 10.1, 10.7, 11.2], "bonds_at_the_saddle": "C–H 1.13 Å", "log10_prefactor": 13.9}, {"step": "CO* + O* → CO2*", "times": "3", "rev-vdW-DF2": [1.19, 1.52, -3.0, -0.2, 1.8], "r²SCAN+rVV10": [1.27, 1.61, -4.0, -1.0, 1.1], "optB88-vdW": [1.26, 1.53, -3.2, -0.3, 1.7], "RPBE": [1.09, 1.42, -1.9, 0.7, 2.5], "bonds_at_the_saddle": "O–C 1.83 Å", "log10_prefactor": 13.2}, {"step": "CO2* → CO2(g)", "times": "3", "rev-vdW-DF2": [0.58, 0.58, 10.1, 11.1, 11.8], "r²SCAN+rVV10": [0.7, 0.7, 8.7, 10.0, 10.8], "optB88-vdW": [0.6, 0.6, 9.8, 10.9, 11.6], "RPBE": [-0.02, 0.0, 13.0, 13.1, 13.1], "log10_prefactor": 16.1}, {"step": "2 H* → H2*", "times": "21/2", "rev-vdW-DF2": [-0.21, 0.22, 11.6, 12.0, 12.3], "r²SCAN+rVV10": [-0.26, 0.16, 12.2, 12.5, 12.7], "optB88-vdW": [-0.2, 0.26, 11.1, 11.6, 11.9], "RPBE": [-0.21, 0.26, 11.1, 11.6, 11.9], "bonds_at_the_saddle": "H–H 1.97 Å", "log10_prefactor": 13.9}, {"step": "H2* → H2(g)", "times": "21/2", "rev-vdW-DF2": [0.66, 0.66, 8.5, 9.6, 10.3], "r²SCAN+rVV10": [0.83, 0.83, 6.6, 8.0, 9.0], "optB88-vdW": [0.59, 0.59, 9.2, 10.2, 10.8], "RPBE": [0.44, 0.44, 10.8, 11.5, 11.9], "log10_prefactor": 15.3}, {"step": "Co* → Co(s)", "note": "r²SCAN+rVV10's energy is left out, since the adatom's borrowed change with spin wouldn't cancel against the solid's own. That functional's simulation still uses it.", "reaction_energy_eV": {"rev-vdW-DF2": -1.12, "optB88-vdW": -1.08, "RPBE": -0.96}}, {"step": "1/2 Co(s) + Si* → 1/2 CoSi2(s)", "times": "2", "reaction_energy_eV": {"rev-vdW-DF2": -0.59, "r²SCAN+rVV10": -0.55, "optB88-vdW": -0.58, "RPBE": -0.57}}]}, {"dose": "SiH4", "sum": "2 SiH4(g) → 4 H2(g) + 2 Si*", "steps": [{"step": "SiH4(g) → SiH4*", "times": "2", "rev-vdW-DF2": [-1.07, 0.0, 5.2, 5.1, 5.1], "r²SCAN+rVV10": [-1.32, 0.0, 5.2, 5.1, 5.1], "optB88-vdW": [-0.95, 0.0, 5.2, 5.1, 5.1], "RPBE": [-0.51, 0.0, 5.2, 5.1, 5.1]}, {"step": "SiH4* → SiH3* + H*, with no saddle by assumption", "times": "2", "note": "Many starts of SiH4* fell apart as they relaxed on the learned potential PET-MAD, so the simulation lets it split and rejoin with no saddle, beside any path that has one. DFT didn't test that.", "reaction_energy_eV": {"rev-vdW-DF2": -0.36, "r²SCAN+rVV10": -0.41, "optB88-vdW": -0.27, "RPBE": -0.25}}, {"step": "SiH3* → SiH2* + H*", "times": "2", "rev-vdW-DF2": [0.04, 0.2, 11.6, 11.9, 12.1], "r²SCAN+rVV10": [-0.02, 0.16, 12.1, 12.3, 12.5], "optB88-vdW": [0.09, 0.25, 11.1, 11.5, 11.8], "RPBE": [0.06, 0.18, 11.8, 12.1, 12.3], "bonds_at_the_saddle": "Si–H 2.28 Å", "log10_prefactor": 13.7}, {"step": "SiH2* → SiH* + H*", "times": "2", "rev-vdW-DF2": [0.24, 0.24, 11.4, 11.8, 12.0], "r²SCAN+rVV10": [0.4, 0.4, 9.8, 10.5, 11.0], "optB88-vdW": [0.25, 0.25, 11.4, 11.8, 12.0], "RPBE": [0.24, 0.24, 11.3, 11.7, 11.9], "bonds_at_the_saddle": "Si–H 2.51 Å", "log10_prefactor": 13.9}, {"step": "SiH* → Si* + H*", "times": "2", "rev-vdW-DF2": [-0.04, 0.01, 12.9, 12.9, 13.0], "r²SCAN+rVV10": [-0.05, 0.0, 13.0, 13.1, 13.1], "optB88-vdW": [-0.04, 0.03, 12.7, 12.8, 12.8], "RPBE": [-0.05, 0.02, 12.9, 12.9, 13.0], "bonds_at_the_saddle": "Si–H 2.17 Å", "log10_prefactor": 13.1}, {"step": "2 H* → H2*", "times": "4", "values": "as above"}, {"step": "H2* → H2(g)", "times": "4", "values": "as above"}]}, {"dose": "H2", "sum": "12 H2(g) + 6 C2* → 6 C2H4(g)", "steps": [{"step": "H2(g) → H2*", "times": "12", "rev-vdW-DF2": [-0.66, 0.0, 5.8, 5.7, 5.7], "r²SCAN+rVV10": [-0.83, 0.0, 5.8, 5.7, 5.7], "optB88-vdW": [-0.59, 0.0, 5.8, 5.7, 5.7], "RPBE": [-0.44, 0.0, 5.8, 5.7, 5.7]}, {"step": "H2* → 2 H*", "times": "12", "rev-vdW-DF2": [0.21, 0.43, 9.6, 10.2, 10.7], "r²SCAN+rVV10": [0.26, 0.42, 9.6, 10.3, 10.7], "optB88-vdW": [0.2, 0.46, 9.2, 9.9, 10.4], "RPBE": [0.21, 0.47, 9.1, 9.8, 10.4], "bonds_at_the_saddle": "H–H 1.97 Å", "log10_prefactor": 14.0}, {"step": "C2* + H* → CHC*", "times": "6", "rev-vdW-DF2": [-0.45, 0.38, 9.4, 10.1, 10.6], "r²SCAN+rVV10": [-0.34, 0.38, 9.4, 10.1, 10.6], "optB88-vdW": [-0.58, 0.42, 9.0, 9.8, 10.3], "RPBE": [-0.64, 0.43, 8.8, 9.6, 10.2], "bonds_at_the_saddle": "C–H 1.66 Å", "log10_prefactor": 13.4}, {"step": "CHC* + H* → CH2C*", "times": "6", "rev-vdW-DF2": [-0.65, 0.19, 10.5, 10.8, 11.0], "r²SCAN+rVV10": [-0.64, 0.22, 10.1, 10.5, 10.8], "optB88-vdW": [-0.62, 0.3, 9.2, 9.8, 10.2], "RPBE": [-0.52, 0.48, 7.3, 8.2, 8.8], "bonds_at_the_saddle": "C–H 1.78 Å", "log10_prefactor": 12.4}, {"step": "CH2C* + H* → CH2CH*", "times": "6", "rev-vdW-DF2": [0.42, 8.6, 9.4, 9.9], "r²SCAN+rVV10": [-0.78, 0.42, 8.5, 9.3, 9.9], "optB88-vdW": [-0.82, 0.45, 8.2, 9.1, 9.7], "RPBE": [-0.9, 0.48, 8.0, 8.9, 9.5], "bonds_at_the_saddle": "C–H 1.71 Å", "log10_prefactor": 13.0}, {"step": "CH2CH* + H* → CH3CH*", "times": "6", "rev-vdW-DF2": [0.1, 0.36, 9.3, 10.0, 10.5], "r²SCAN+rVV10": [0.05, 0.33, 9.6, 10.3, 10.7], "optB88-vdW": [0.12, 0.4, 8.9, 9.7, 10.2], "RPBE": [0.06, 0.36, 9.3, 10.0, 10.5], "bonds_at_the_saddle": "C–H 1.78 Å", "log10_prefactor": 13.2}, {"step": "CH3CH* + H* → C2H5*", "times": "6", "rev-vdW-DF2": [-0.31, 0.17, 11.5, 11.9, 12.2], "r²SCAN+rVV10": [-0.25, 0.26, 10.5, 11.1, 11.5], "optB88-vdW": [-0.38, 0.13, 12.0, 12.3, 12.5], "RPBE": [-0.46, 0.08, 12.4, 12.7, 12.9], "bonds_at_the_saddle": "C–H 1.83 Å", "log10_prefactor": 13.4}, {"step": "C2H5* → C2H4* + H*", "times": "6", "rev-vdW-DF2": [0.06, 0.64, 7.1, 8.2, 8.9], "r²SCAN+rVV10": [0.11, 0.7, 6.6, 7.7, 8.5], "optB88-vdW": [0.1, 0.75, 6.0, 7.3, 8.1], "RPBE": [0.14, 5.9, 7.2, 8.1], "bonds_at_the_saddle": "C–H 1.53 Å", "log10_prefactor": 13.8}, {"step": "C2H4* → C2H4(g)", "times": "6", "rev-vdW-DF2": [1.32, 1.32, 2.9, 5.2, 6.8], "r²SCAN+rVV10": [1.47, 1.47, 1.4, 3.9, 5.7], "optB88-vdW": [1.27, 1.27, 3.5, 5.7, 7.2], "RPBE": [0.69, 0.69, 9.6, 10.8, 11.5], "log10_prefactor": 16.8}]}]}, "competing_reactions": {"fastest_steps_of_each_reactant_and_ligand": {"Co(acac)3*": [{"step": "Co(acac)3* → Co(CH3C(O)CHC(CH2)O)(acac)2* + H*", "rev-vdW-DF2": [0.73, 5.4, 6.5, 7.3], "r²SCAN+rVV10": [-1.03, 0.72, 5.5, 6.6, 7.4], "optB88-vdW": [-1.14, 0.82, 4.4, 5.7, 6.6], "RPBE": [-0.15, 1.01, 2.4, 4.1, 5.2], "bonds_at_the_saddle": "C–H 1.65 Å", "log10_prefactor": 12.9}, {"step": "Co(acac)3* → Co(acac)2* + acac*", "values": "as above"}, {"step": "Co(acac)3* + H* → Co(acac)2* + Hacac*", "note": "Its top is the highest of several saddles.", "rev-vdW-DF2": [0.96, 3.6, 5.3, 6.5], "r²SCAN+rVV10": [-1.13, 1.09, 2.2, 4.1, 5.5], "optB88-vdW": [-1.31, 1.02, 2.9, 4.8, 6.0], "RPBE": [-0.98, 1.01, 3.0, 4.8, 6.1], "bonds_at_the_saddle": "Co–O 1.96 Å, O–H 1.29 Å", "log10_prefactor": 13.7}, {"step": "Co(acac)3* → Co(acac)3(g)", "rev-vdW-DF2": [2.16, 2.16, -1.8, 2.3, 5.1], "r²SCAN+rVV10": [2.54, 2.54, -5.9, -1.1, 2.2], "optB88-vdW": [2.31, 2.31, -3.4, 0.9, 3.9], "RPBE": [-0.79, 0.0, 13.0, 13.1, 13.1], "log10_prefactor": 21.3}], "SiH4*": [{"step": "SiH4* → SiH3* + H*", "rev-vdW-DF2": [-0.36, 0.09, 12.0, 12.1, 12.2], "r²SCAN+rVV10": [-0.41, 0.17, 11.1, 11.4, 11.6], "optB88-vdW": [-0.27, 0.07, 12.2, 12.3, 12.4], "RPBE": [-0.25, 0.11, 11.7, 11.9, 12.0], "bonds_at_the_saddle": "Si–H 1.93 Å", "log10_prefactor": 12.9}, {"step": "SiH4* → SiH4(g)", "rev-vdW-DF2": [1.07, 1.07, 4.8, 6.7, 8.0], "r²SCAN+rVV10": [1.32, 1.32, 2.1, 4.5, 6.1], "optB88-vdW": [0.95, 0.95, 6.0, 7.7, 8.9], "RPBE": [0.51, 0.51, 10.7, 11.6, 12.1], "log10_prefactor": 16.1}], "H2*": [{"step": "H2* → 2 H*", "values": "as above"}, {"step": "H2* → H2(g)", "values": "as above"}], "acac*": [{"step": "acac* → CH3C(O)CHC(CH2)O* + H*", "values": "as above"}, {"step": "acac* → CH3CCHC(CH3)O* + O*", "rev-vdW-DF2": [-0.05, 0.83, 3.6, 5.1, 6.2], "r²SCAN+rVV10": [-0.11, 0.86, 3.3, 4.8, 5.9], "optB88-vdW": [-0.04, 0.85, 3.4, 4.9, 6.0], "RPBE": [0.26, 1.07, 1.1, 3.0, 4.4], "bonds_at_the_saddle": "C–O 2.10 Å", "log10_prefactor": 12.4}]}, "the_precursor_alone": {"about": "One dose and purge of the precursor on the clean face at 400 °C, in rev-vdW-DF2's simulation.", "gases_given_off_less_taken_up_per_nm2": {"H2(g)": 8.1, "CO(g)": 1.3, "CO2(g)": 1.1, "Co(acac)3(g)": -0.78, "H2O(g)": 0.068, "C2H2(g)": 0.0086}, "left_on_each_nm2": {"C2*": 4.6, "O*": 1.0}, "one_of_its_routes": "CoSi(s) + Co(acac)3(g) → Co2Si(s) + 3 CO2(g) + 21/2 H2(g) + 6 C2*", "steps": [{"step": "Co(acac)3(g) → Co(acac)3*", "values": "as above"}, {"step": "Co(acac)3* → Co(acac)2* + acac*", "values": "as above"}, {"step": "Co(acac)2* → Co(acac)* + acac*", "values": "as above"}, {"step": "Co(acac)* → Co(CH3C(O)CHC(CH2)O)* + H*", "values": "as above"}, {"step": "Co(CH3C(O)CHC(CH2)O)* → Co* + CH3C(O)CHC(CH2)O*", "values": "as above"}, {"step": "acac* → CH3C(O)CHC(CH2)O* + H*", "times": "2", "values": "as above"}, {"step": "CH3C(O)CHC(CH2)O* → CH3CCHC(CH2)O* + O*", "times": "3", "values": "as above"}, {"step": "CH3CCHC(CH2)O* → CH3CCHCCH2* + O*", "times": "3", "values": "as above"}, {"step": "CH3CCHCCH2* → CH3CCHCCH* + H*", "times": "3", "values": "as above"}, {"step": "CH3CCHCCH* → CH2CCHCCH* + H*", "times": "3", "values": "as above"}, {"step": "CH2CCHCCH* → CH2CCHC* + CH*", "times": "3", "values": "as above"}, {"step": "CH2CCHC* → CH2CCC* + H*", "times": "3", "values": "as above"}, {"step": "CH2CCC* → CH2C* + C2*", "times": "3", "values": "as above"}, {"step": "CH2C* → CHC* + H*", "times": "3", "values": "as above"}, {"step": "CHC* → C2* + H*", "times": "3", "values": "as above"}, {"step": "CH* + O* → HCO*", "times": "3", "values": "as above"}, {"step": "HCO* → CO* + H*", "times": "3", "values": "as above"}, {"step": "CO* + O* → CO2*", "times": "3", "values": "as above"}, {"step": "CO2* → CO2(g)", "times": "3", "values": "as above"}, {"step": "2 H* → H2*", "times": "21/2", "values": "as above"}, {"step": "H2* → H2(g)", "times": "21/2", "values": "as above"}, {"step": "Co* → Co(s)", "values": "as above"}, {"step": "2 CoSi(s) → Co2Si(s) + Si*", "reaction_energy_eV": {"rev-vdW-DF2": 0.94, "r²SCAN+rVV10": 0.9, "optB88-vdW": 0.84, "RPBE": 0.96}}, {"step": "Co(s) + Si* → CoSi(s)", "reaction_energy_eV": {"rev-vdW-DF2": -1.09, "r²SCAN+rVV10": -0.94, "optB88-vdW": -1.0, "RPBE": -1.05}}]}, "by_thermodynamics": {"about": "Each reactant's most favourable overall reaction by itself or with the film, whatever its rate, among the calculated solids and this network's gases, by rev-vdW-DF2's free energy at 300 °C.", "Co(acac)3": {"reaction": "7 CoSi(s) + Co(acac)3(g) → 4 Co2Si(s) + 3 SiO2(s) + 39/4 C(s) + 21/4 CH4(g)", "electronic energy, and free energy at 200, 300 and 400 °C with each gas at 1 bar, in eV": {"rev-vdW-DF2": [-14.93, -17.24, -17.64, -18.03], "r²SCAN+rVV10": [-16.03, -18.34, -18.74, -19.12], "optB88-vdW": [-16.03, -18.34, -18.74, -19.13], "RPBE": [-13.02, -15.33, -15.73, -16.12]}, "agreement": "The functionals agree on the sign at 300 °C, where they differ by up to 3.01 eV, or 17% of its mean size."}, "SiH4": {"reaction": "CoSi(s) + SiH4(g) → CoSi2(s) + 2 H2(g)", "electronic energy, and free energy at 200, 300 and 400 °C with each gas at 1 bar, in eV": {"rev-vdW-DF2": [-0.4, -0.92, -1.02, -1.12], "r²SCAN+rVV10": [-0.43, -0.95, -1.04, -1.14], "optB88-vdW": [-0.32, -0.84, -0.93, -1.04], "RPBE": [-0.15, -0.67, -0.87]}}, "H2": "none"}, "decomposition_in_the_gas": {"method": "Single points in Gaussian bases in our DFT code, on PBE0-D3(BJ) structures, for the single steps that a search with the learned potential OrbMol-v2 found likeliest. Saddles have transition-state theory's rates, and bonds that break without one a ceiling, from rejoining at every collision. The rates are for 10 Pa of the vapour in 100 Pa of N2, and are forward ones alone, so less is lost where the products rejoin. Surfaces, chains and routes of several steps aren't counted, and can be far faster. Against 5 measured rates of silanes' and aluminium alkyls' eliminations at high pressure, the rates were off by a mean factor of 18.1 in ωB97M-V, 19.8 in PBE0-D3(BJ) and 86.0 in r²SCAN-D4. As free-energy barriers, in ωB97M-V, 8 differences between them of over 0.2 eV (0.68 on average) were 29% off, and 100% had the right sign. So ωB97M-V missed our pass mark (tenfold, with differences under 50% off and 85% right in sign). No transition metal's rate was checked, nor the slowing at low pressure. These rates aren't in the simulation.", "Co(acac)3": {"fastest_at_400_°C": "Co(acac)3 → Co(acac)2 + acac", "doubts": ["Some of these results are doubtful; see the notes after them."], "log10 of a ceiling on the calculated channels' forward rate per second at 200, 300 and 400 °C": {"ωB97M-V": [3.7, 6.5, 6.8], "PBE0-D3(BJ)": [6.1, 6.8, 6.8], "r²SCAN-D4": [-4.1, 0.7, 4.1], "ωB97M(2)": [-4.9, 0.1, 3.5]}, "notes_on_the_results": {"doubts": ["The fastest channel, Co(acac)3 → Co(acac)2 + acac, needs a change of spin, so its real rate may be lower by many powers of ten."]}}, "SiH4": {"fastest_at_400_°C": "SiH4 → SiH2 + H2", "doubts": ["This molecule is one of the check's. At 837 °C and high pressure, ωB97M-V's rate for single molecules is 7.4 times too slow."], "log10 of the calculated channels' forward rate per second at 200, 300 and 400 °C": {"ωB97M-V": [-13.9, -9.4, -6.3], "PBE0-D3(BJ)": [-14.8, -10.2, -6.9], "r²SCAN-D4": [-15.2, -10.5, -7.2], "ωB97M(2)": [-14.9, -10.2, -7.0], "CCSD(T)": [-14.4, -9.8, -6.7]}}, "H2": {"fastest_at_400_°C": "H2 → 2 H", "log10 of a ceiling on the calculated channels' forward rate per second at 200, 300 and 400 °C": {"ωB97M-V": [-39.8, -31.6, -25.8], "PBE0-D3(BJ)": [-38.0, -30.1, -24.5], "r²SCAN-D4": [-39.4, -31.3, -25.6], "ωB97M(2)": [-39.8, -31.6, -25.8], "CCSD(T)": [-40.2, -31.9, -26.1]}}}}, "simulated_growth": {"about": "Simulated every 25 °C. Growth is the metal's atoms a nm² in the last cycle, and counts from 0.15. It's unlimited, as in chemical vapour deposition, if it's over 30 or if a dose of the precursor by itself still deposits over a quarter as much after 200 to 1,900 s of it, on the shared steps, which lack any traps or routes that this cycle's add. That deposit may then still be changing, by tenfold or more. What one reactant deposits otherwise is named at about that share, and etching is a net loss of the metal. Such rates assume an endless supply of gas. Self-limited growth needn't be saturated, since the cycle may clear the residues that stop a reactant by itself. A window is where growth is self-limited, the metal's share of the deposit is within 9 at.% of the film's, the precursor doesn't go on depositing with its residues, and no foreign solid is named. One is named only if it's favoured at the end of every dose (in unlimited growth, of the precursor's), among the elements and the incomplete set of compounds, nearly all binary, that were calculated. The face also has to hold over one atom a nm² of each of its foreign elements, even if only in whole ligands, so a solid may be favoured within a window too. Of several, the one that gains most for each of its atoms is named, though another may be more stable. Wherever growth passed those tests as self-limited, up to five cycles were also run with the precursor's dose 100 times as long, and likewise with that of any co-reactant with Al or Zn. The precursor's part of a deposit is its metal, and that co-reactant's is all the rest. Unless that part was then under 4.5 atoms a nm², or under 7.5 times the usual growth, whole runs followed with the dose 10 and 100 times as long, and one that swings gives its mean. A rise from one length to the next is steep if each usual dose's length adds over 0.15 atoms a nm², and over a quarter of the usual growth. Growth doesn't count as self-limited where that part passes 45 atoms a nm² (80 for the precursor on a metal, with a co-reactant of Si or B, or with one of Al or Zn where the precursor alone deposits under 0.15) with or after a steep rise, even if it then levels off. Where the hundredfold dose gave under 45, but over 13.5 and over 22.5 times the usual growth, a dose 1,000 times as long was run too, which counts only if its own rise is steep. All those runs start from the clean face, which a longer dose can poison sooner, so a rise can be missed. The amounts are given up to 400 °C, and not for the further runs. All four functionals put every checked deposition from a halide, a carbonyl or RuO4 too far uphill, by about half of its enthalpy's mean size, so a lack of growth, or etching, may be false even where they agree.", "doubt": "The precursor's carbon has no sink in the model's main runs, so any that stays shuts the face, and limits the growth by assumption. A lack of deposition by the precursor alone, or a window's upper end, is therefore no sign that it's stable. In the other limit, if its carbon can also become graphite with no barrier, which may be too easy, the precursor alone first goes on depositing at 325 °C in rev-vdW-DF2. Only bare C atoms and chains become graphite, so any other fragments can jam the face, and delay that by over 100 K.", "rev-vdW-DF2": {"outcomes": {"50 to 75 °C": "no growth of CoSi, with solid SiO2 favoured", "100 to 200 °C": "no growth of CoSi", "225 to 275 °C": "no growth of CoSi, with solid SiC favoured", "300 °C": "self-limited growth, off the film's composition, with solid SiC favoured", "325 to 650 °C": "self-limited growth, off the film's composition"}, "°C": [100, 150, 200, 250, 300, 350, 400], "Co in a cycle": [0, 0, 0, 0.018, 0.32, 0.74, 0.78], "Si in a cycle": [0.0093, 0, 0, 0.036, 0.63, 1.5, 1.6], "Co from the precursor alone, with no sink for its carbon": [0, 0, 0, 0, 0, 0, 0.0052], "Co from the precursor alone, if its residues can form solids, and its carbon graphite, with no barrier": [0, 0, 0, 0, 0.067, 0.39, 1.7], "still_changing_in_the_last_cycle": "100 °C", "C left in broken ligands by its first dose": [12, 11, 10, 9.9, 10, 8.9, 9.2], "at_275_°C_where_the_cycles_give_no_growth": {"left_on_each_nm2": {"Si*": 15, "CH2CCHCCH*": 2.6, "C2*": 0.54}, "most_limiting_step": "CH2CCHCCH* → CH2CCHC* + CH*, in the dose and purge of H2. Its barrier on the bare face is 1.63 eV. Made ten times faster both ways, it raises the growth a few cycles later from 0.097 to 0.34, the most of 39 tried that pile up no residue. Over the last 20 of 200 more cycles the mean growth is 0.35 with that haste, and 0.097 without."}}, "r²SCAN+rVV10": {"°C": [100, 150, 200, 250, 300, 350, 400], "Co in a cycle": [0, 0.0052, 0, 0, 0.035, 0.34, 0.71], "Si in a cycle": [0, 0.01, 0, 0, 0.07, 0.68, 1.4], "Co from the precursor alone, with no sink for its carbon": [0, 0, 0, 0, 0, 0, 0], "Co from the precursor alone, if its residues can form solids, and its carbon graphite, with no barrier": [0, 0, 0, 0, 0, 0.032, 0.021], "C left in broken ligands by its first dose": [12, 13, 13, 12, 10, 8.6], "at_325_°C_where_the_cycles_give_no_growth": {"left_on_each_nm2": {"Si*": 15, "CH2CCHCCH*": 2.3, "C2*": 0.87, "CH*": 0.075}, "most_limiting_step": "CH2CCHCCH* → CH2CCHC* + CH*, in the dose and purge of H2. Its barrier on the bare face is 1.76 eV. Made ten times faster both ways, it raises the growth a few cycles later from 0.14 to 0.4, the most of 39 tried that pile up no residue. Over the last 20 of 200 more cycles the mean growth is 0.4 with that haste, and 0.14 without."}}, "optB88-vdW": {"outcomes": {"50 to 100 °C": "no growth of CoSi, with solid SiO2 favoured", "125 to 175 °C": "no growth of CoSi", "200 to 275 °C": "no growth of CoSi, with solid SiC favoured", "300 °C": "self-limited growth, off the film's composition, with solid SiC favoured", "325 to 650 °C": "self-limited growth, off the film's composition"}, "°C": [100, 150, 200, 250, 300, 350, 400], "Co in a cycle": [0, 0, 0, 0.0086, 0.2, 0.71, 0.78], "Si in a cycle": [0.0066, 0, 0, 0.017, 0.41, 1.4, 1.6], "Co from the precursor alone, with no sink for its carbon": [0.0091, 0, 0, 0, 0, 0, 0.023], "Co from the precursor alone, if its residues can form solids, and its carbon graphite, with no barrier": [0.0091, 0, 0, 0, 0.03, 0.011, 0], "C left in broken ligands by its first dose": [13, 13, 14, 13, 11, 8.6, 8.5], "at_275_°C_where_the_cycles_give_no_growth": {"left_on_each_nm2": {"Si*": 15, "CH2CCHCCH*": 3.1, "C2*": 0.32}, "most_limiting_step": "CH2CCHCCH* → CH2CCHC* + CH*, in the dose and purge of H2. Its barrier on the bare face is 1.63 eV. Made ten times faster both ways, it raises the growth a few cycles later from 0.04 to 0.12, the most of 40 tried that pile up no residue. Over the last 20 of 200 more cycles the mean growth is 0.12 with that haste, and 0.04 without."}}, "RPBE": {"outcomes": {"50 to 650 °C": "no growth of CoSi"}, "°C": [100, 150, 200, 250, 300, 350, 400], "Co in a cycle": [0, 0, 0, 0, 0, 0, 0], "Si in a cycle": [0, 0, 0, 0, 0, 0, 0], "Co from the precursor alone, with no sink for its carbon": [0, 0, 0, 0, 0, 0, 0], "Co from the precursor alone, if its residues can form solids, and its carbon graphite, with no barrier": [0, 0, 0, 0, 0, 0, 0], "C left in broken ligands by its first dose": [0, 0, 0, 0, 0, 0, 0], "at_400_°C_where_the_cycles_give_no_growth": {"left_on_each_nm2": {"Si*": 15}}}, "rev-vdW-DF2, if every adsorbate crowds every other": {"50 to 75 °C": "no growth of CoSi, with solid SiO2 favoured", "100 to 650 °C": "no growth of CoSi"}}, "one_simulated_cycle": {"about": "Cycle 3 of rev-vdW-DF2's simulation at 350 °C, on each nm². Only the largest amounts are given.", "doses": [{"dose": "Co(acac)3", "gases_given_off_less_taken_up": {"H2(g)": 7.5, "CO2(g)": 1.3, "CO(g)": 0.81, "Co(acac)3(g)": -0.74, "H2O(g)": 0.059}, "left_after_its_purge": {"Si*": 14, "C2*": 4.2, "O*": 0.88, "CH2CCHCCH*": 0.095}, "change_in_solids": {"CoSi2(s)": 0.74}}, {"dose": "SiH4", "gases_given_off_less_taken_up": {"H2(g)": 3.2, "SiH4(g)": -1.5, "CO2(g)": 0.067, "CO(g)": 0.066}, "left_after_its_purge": {"Si*": 15, "C2*": 4.4, "O*": 0.69}, "change_in_solids": {}}, {"dose": "H2", "gases_given_off_less_taken_up": {"H2(g)": -9.6, "C2H4(g)": 4.3, "H2O(g)": 0.69, "CH4(g)": 0.061, "C2H6(g)": 0.025}, "left_after_its_purge": {"Si*": 15}, "change_in_solids": {}}]}, "simulated_window_up_to_400_°C": {"rev-vdW-DF2": "none", "r²SCAN+rVV10": "none", "optB88-vdW": "none", "RPBE": "none", "agreement": "No functional has one.", "rev-vdW-DF2, if every adsorbate crowds every other": "none", "self-limited growth, without the window's other conditions": {"rev-vdW-DF2": "300 to 400 °C", "r²SCAN+rVV10": "350 to 400 °C", "optB88-vdW": "300 to 400 °C", "RPBE": "none"}}}